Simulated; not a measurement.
{"formula": "ScGeF7", "space_group": "P2_1/m", "property": "band gap", "method": {"name": "HSE06, without phonons or spin–orbit coupling, but for the values that name the coupling", "program": "dft"}, "notes": ["Coordinates of k are in the reciprocal axes of the conventional cell."], "structure": {"cell": {"a": 5.544, "b": 5.267, "c": 7.853, "beta": 107.21}, "sites": [["Sc", "2e", 0.125, 0.25, 0.2005], ["Ge", "2e", 0.3429, 0.25, 0.7299], ["F", "2a", 0, 0, 0], ["F", "2e", 0.2697, 0.25, 0.4923], ["F", "2e", 0.4185, 0.25, 0.9614], ["F", "4f", 0.1073, 0.0031, 0.7077], ["F", "4f", 0.4206, 0.5091, 0.266]], "relaxed_in": "r²SCAN", "starting_structure": "a guess, made by putting other elements into another crystal's structure, and relaxing or resizing it with learned potentials"}, "values": {"band_gap_eV": 7.9, "gap_type": "indirect", "valence_top_at": "zone-boundary point k = (0, 0, 0.5)", "conduction_bottom_at": "zone-boundary point k = (0.5, 0, −0.5)", "least_direct_gap_eV": 8.0, "least_direct_gap_at": "zone-boundary point k = (0.5, 0, −0.5)", "band_gap_with_spin_orbit_eV": 7.9}, "ground_state": {"method": "r²SCAN", "program": "dft", "energy_above_hull_meV_per_atom": 0, "band_gap_eV": 6.06, "magnetic_order": "none"}, "notes_on_the_results": {"notes": ["Spin–orbit coupling doesn't change the gap in r²SCAN on this structure, and so is taken not to change HSE06's."], "on_the_method": {"known_error": "In our tests on 19 halides to which it gave over 6 eV, HSE06 was 2 eV narrower than the measured gap on average."}}, "run_times": {"this_property": ["HSE06 single point with band energies (18 atoms, 24 k-points, bands at 4 k-points): 18 s on 16 vCPUs (AMD EPYC).", "r²SCAN+SOC single point with band energies (18 atoms, 48 k-points, with a search for the band edges over many further k-points): 14 s on 16 vCPUs (AMD EPYC).", "Together these used 8.5 vCPU-minutes.", "Of these, the runs added for a study of the band edges with spin–orbit coupling (methods run: r²SCAN+SOC) used 3.7 vCPU-minutes.", "A calculation may also rest on runs that weren't added for it."]}}